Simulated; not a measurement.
{"series": "Pt adatoms on Ru(0001), under strain", "what_changes": "the biaxial strain", "about": "These values are gathered from the members' own records, and the series may have further members that aren't given here. A pair of members is compared in the methods that have both. The methods disagree on it if two put it in opposite orders, each by more than any stated margin, and it's otherwise too close to tell if one is within that margin. Signs are counted likewise. A percentage is null where the mean size is within the margin. Agreement between methods doesn't show that they're right.", "quantities": [{"quantity": "barrier for hopping, in the easiest direction, in eV", "methods_and_checks": [{"for": ["3% of biaxial compression", "1.5% of biaxial compression", "1.5% of biaxial tension", "3% of biaxial tension"], "about": "Plane-wave PAW in the DFT code. Sites and paths were searched on a learned potential that was corrected to each member's first method, and were converged in every semilocal one, while any hybrid's values are single points. A barrier for hopping is the highest saddle on the lowest route that was found from the adatom's lowest site to a copy of it, less that site's energy. On flat faces, mostly of metals, r²SCAN+rVV10's barriers have a median error of 26% against 87 measurements, which misses our mark of 20%. No strained, capped, alloyed or partly covered metal was among them."}, {"for": ["no strain"], "about": "Plane-wave PAW in the DFT code. Sites and paths were searched on a learned potential that was corrected to each member's first method, and were converged in every semilocal one, while any hybrid's values are single points. A barrier for hopping is the highest saddle on the lowest route that was found from the adatom's lowest site to a copy of it, less that site's energy. On flat faces, mostly of metals, r²SCAN+rVV10's barriers have a median error of 26% against 87 measurements, which misses our mark of 20%."}], "members": [{"member": "3% of biaxial compression", "r²SCAN+rVV10": 0.216, "PBEsol": 0.21, "RPBE": 0.186}, {"member": "1.5% of biaxial compression", "r²SCAN+rVV10": 0.242, "PBEsol": 0.234, "RPBE": 0.205}, {"member": "no strain", "r²SCAN+rVV10": 0.287, "PBEsol": 0.274, "RPBE": 0.235}, {"member": "1.5% of biaxial tension", "r²SCAN+rVV10": 0.375, "PBEsol": 0.35, "RPBE": 0.297}, {"member": "3% of biaxial tension", "r²SCAN+rVV10": 0.514, "PBEsol": 0.459, "RPBE": 0.387}], "agreement": {"margin": 0.02, "all methods": {"on_each_member's_sign": {"agree": 5, "disagree": 0}, "on_each_pair's_order": {"agree": 9, "disagree": 0, "too_close_to_tell": 1}}, "PBEsol against r²SCAN+rVV10": {"on_each_member's_sign": {"agree": 5, "disagree": 0}, "on_each_pair's_order": {"agree": 10, "disagree": 0}, "mean_difference": -0.0214, "mean_absolute_difference_as_percent_of_the_mean_size": 6.5, "mean_absolute_difference_in_changes_between_members_as_percent_of_their_mean_size": 15.8}, "RPBE against r²SCAN+rVV10": {"on_each_member's_sign": {"agree": 5, "disagree": 0}, "on_each_pair's_order": {"agree": 9, "disagree": 0, "too_close_to_tell": 1}, "mean_difference": -0.0648, "mean_absolute_difference_as_percent_of_the_mean_size": 19.8, "mean_absolute_difference_in_changes_between_members_as_percent_of_their_mean_size": 32.2}}}, {"quantity": "adsorption energy, in eV", "methods_and_checks": ["Plane-wave PAW in the DFT code. Sites and paths were searched on a learned potential that was corrected to each member's first method, and were converged in every semilocal one, while any hybrid's values are single points. An adsorption energy is from the clean slab and the free atom, and is negative where the atom binds. Against 26 measured adsorption energies of metal atoms, nearly all on metals, r²SCAN+rVV10's median error is 26% (0.53 eV; always guessing the measured median gives 15%), and it binds too strongly in 21. That misses our mark of 10%."], "members": [{"member": "3% of biaxial compression", "r²SCAN+rVV10": -5.444, "PBEsol": -5.689, "RPBE": -4.531}, {"member": "1.5% of biaxial compression", "r²SCAN+rVV10": -5.511, "PBEsol": -5.76, "RPBE": -4.585}, {"member": "no strain", "r²SCAN+rVV10": -5.581, "PBEsol": -5.83, "RPBE": -4.638}, {"member": "1.5% of biaxial tension", "r²SCAN+rVV10": -5.704, "PBEsol": -5.941, "RPBE": -4.73}, {"member": "3% of biaxial tension", "r²SCAN+rVV10": -5.857, "PBEsol": -6.081, "RPBE": -4.845}], "agreement": {"margin": 0.02, "all methods": {"on_each_member's_sign": {"agree": 5, "disagree": 0}, "on_each_pair's_order": {"agree": 10, "disagree": 0}}, "PBEsol against r²SCAN+rVV10": {"on_each_member's_sign": {"agree": 5, "disagree": 0}, "on_each_pair's_order": {"agree": 10, "disagree": 0}, "mean_difference": -0.241, "mean_absolute_difference_as_percent_of_the_mean_size": 4.3, "mean_absolute_difference_in_changes_between_members_as_percent_of_their_mean_size": 6.1}, "RPBE against r²SCAN+rVV10": {"on_each_member's_sign": {"agree": 5, "disagree": 0}, "on_each_pair's_order": {"agree": 10, "disagree": 0}, "mean_difference": 0.954, "mean_absolute_difference_as_percent_of_the_mean_size": 17.0, "mean_absolute_difference_in_changes_between_members_as_percent_of_their_mean_size": 24.1}}}]}